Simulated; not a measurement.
{"formula": "Ca2Au7Ge", "space_group": "P-4m2", "property": "electric field gradients and quadrupole couplings", "method": {"name": "r²SCAN", "program": "dft", "known_error": "These runs use's own PAW data, which differ from the ground state's."}, "notes": ["The gradients are for atoms at rest. Vzz is the tensor's principal value of largest size. A coupling is the size of eQVzz/h, for the isotope's tabulated quadrupole moment Q (Stone, IAEA, INDC(NDS)-0833, 2021). A site's number counts its element's sites in the structure's order.", "Spin–orbit coupling is left out, which can move the gradients at and beside Au. In our tests it moved some heavy elements' by next to nothing, and Bi's in Bi₂Se₃ by over half."], "caution": "Some of these results are doubtful; see the notes after them.", "structure": {"cell": {"a": 3.985, "c": 13.266}, "sites": [["Ca", "2g", 0, 0.5, 0.2505], ["Au", "1a", 0, 0, 0], ["Au", "1b", 0.5, 0.5, 0], ["Au", "1c", 0.5, 0.5, 0.5], ["Au", "2g", 0, 0.5, 0.6477], ["Au", "2g", 0, 0.5, 0.8484], ["Ge", "1d", 0, 0, 0.5]], "relaxed_in": "r²SCAN", "starting_structure": "a calculated one from the Alexandria database"}, "values": {"sites": {"Ca": {"Vzz_1e21_V_per_m2": 2.75, "asymmetry": 0.12, "isotope": "43Ca", "quadrupole_coupling_size_MHz": 2.71, "highest_NQR_line_MHz": 0.58}, "Au1": {"Vzz_1e21_V_per_m2": 15.2, "asymmetry": 0.0, "Vzz_axis": "along c", "isotope": "197Au", "quadrupole_coupling_size_MHz": 200, "highest_NQR_line_MHz": 100}, "Au2": {"Vzz_1e21_V_per_m2": 14.8, "asymmetry": 0.0, "Vzz_axis": "along c", "isotope": "197Au", "quadrupole_coupling_size_MHz": 195, "highest_NQR_line_MHz": 97.6}, "Au3": {"Vzz_1e21_V_per_m2": -5.08, "asymmetry": 0.0, "Vzz_axis": "along c", "isotope": "197Au", "quadrupole_coupling_size_MHz": 67.3, "highest_NQR_line_MHz": 33.6}, "Au4": {"Vzz_1e21_V_per_m2": -28.6, "asymmetry": 0.02, "Vzz_axis": "along c (towards a neighbouring Au)", "isotope": "197Au", "quadrupole_coupling_size_MHz": 378, "highest_NQR_line_MHz": 189}, "Au5": {"Vzz_1e21_V_per_m2": -34.2, "asymmetry": 0.05, "Vzz_axis": "along c (towards a neighbouring Au)", "isotope": "197Au", "quadrupole_coupling_size_MHz": 453, "highest_NQR_line_MHz": 226}, "Ge": {"Vzz_1e21_V_per_m2": -5.68, "asymmetry": 0.0, "isotope": "73Ge", "quadrupole_coupling_size_MHz": 26.9, "highest_NQR_line_MHz": 4.48}}}, "ground_state": {"method": "r²SCAN", "program": "dft", "energy_above_hull_meV_per_atom": 88, "magnetic_order": "none"}, "notes_on_the_results": {"notes": ["By Löwdin's projections in the DFT code, Au1's d orbitals hold 9.76 electrons, and dxy + dx²−y² − (dxz + dyz)/2 − dz² is −0.02, with z along the axis of Vzz; Au4's d orbitals hold 9.68 electrons, and dxy + dx²−y² − (dxz + dyz)/2 − dz² is +0.04, with z along the axis of Vzz; Au5's d orbitals hold 9.73 electrons, and dxy + dx²−y² − (dxz + dyz)/2 − dz² is +0.04, with z along the axis of Vzz. These counts move charge from anions to cations, so they compare only between sites with like neighbours, and to about 0.03 electron. A positive imbalance makes Vzz more positive, but uneven p orbitals, which aren't counted, often outweigh it.", "The gradient at Au1, Au2, Au3, Au4 and Au5 is less sure than the known error says. Those of linear gold(I) were 11 to 38% too small, and those of square-planar gold(III) up to 1.9 mm/s off, most of all where the measured one is near zero.", "At Ca and Ge, a coarser mesh of k-points may change the gradient by up to a quarter, or by 0.04 × 10²¹ V/m² where it is small."]}, "run_times": {"this_property": ["r²SCAN single point with electric field gradients (10 atoms, 1,936 k-points): 84 s on 4 vCPUs (Intel Xeon).", "r²SCAN single point with electric field gradients on a coarser k-mesh as a check (10 atoms, 864 k-points): 2.8 min on 4 vCPUs (Intel Xeon).", "r²SCAN single point (10 atoms, 486 k-points): 75 s on 4 vCPUs (Intel Xeon).", "Together these used 22 vCPU-minutes."]}}